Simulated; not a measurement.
{"material": "VCoSi on 4H-SiC(0001)", "family": "contacts to silicon carbide", "design": {"semiconductor": "4H-SiC", "face": "(0001)", "contact": "VCoSi"}, "name": "VCoSi on 4H-SiC(0001)", "semiconductor": "4H-SiC", "semiconductor_face": "(0001)", "contact": "VCoSi", "contact_structure": "relaxed from COD 8102916", "contact_space_group": "Pnma", "spin": "none, so any magnetic order is left out", "terminating_element": null, "segregated_element": null, "method": "Periodic cells of alternating semiconductor and contact, each with two interfaces and its own orientation of the contact, which takes the strain. The learned potential PET-MAD chose each cell's endings and arrangement. Our DFT code then relaxed all but the semiconductor's middle in r²SCAN (PAW, 480 eV). A barrier joins r²SCAN's Fermi level to the bulk's HSE06 band edges through the electrostatic potential in that middle, with spin–orbit coupling in the valence edge. It is the named face's, and the interface energy is the mean of that face's and the opposite one's. The interface energy is against the bulk semiconductor and the strained contact, whose strain energy is the learned potential's, at the chemical potentials given, and against the pure element for any added atoms. A relaxation has settled once its forces are under 0.12 eV/Å and the next step promises under 0.03 eV, or once they are under 0.35 eV/Å and two steps have gained under 0.03 eV.", "check_against_measurements": {"summary": "This method failed its comparison with measurements on such contacts. Against 8 published barriers of cleanly laid or reacted contacts on bare 6H-SiC, it was 0.39 eV off (root mean square), and 0.18 eV too high on average. Seven more, on oxygen-covered 3C-SiC, were 0.71 eV too low. Over all 15, the difference between two contacts was 0.51 eV off, which is worse than the 0.41 eV of predicting none, and had the right sign in only 12 of 23 pairs that differ by 0.2 eV or more. Most compounds, and interface energies, are unchecked. The calculated gaps are 0.11 to 0.14 eV under the measured ones in Hara's thesis (Kyoto University). So these values are this method's, and aren't known to be a real contact's.", "properties": {}}, "notes": ["with one cell, the barrier is that of the arrangement found, and another search could give a different one", "on this polar face the barrier is rough, as the potential's slope in the semiconductor's middle is followed in a straight line to the face", "every interface is clean and at 0 K; the search lets the outer 3 to 4 Å of each crystal mix, which for a reactive metal can take up most or all of the contact, as that may be only 11 Å thick", "the search is short and can miss the lowest arrangement, and the barriers have no image lowering or band bending", "the k-mesh is shifted to leave out the zone's centre, so states at a band's very edge aren't sampled; a negative barrier means that the Fermi level lies in the band, and its size is rough", "VASP supplied the band edges' small steps from the k-mesh to the true extrema, and the spin–orbit shift", "the search could add or remove outer atoms, so the element that meets the contact needn't be the one that usually ends this face"], "electron_barrier_eV": 1.16, "hole_barrier_eV": 1.98, "hse06_band_gap_eV": 3.14, "interface_energy_J_per_m2": 2.66, "values_are": "means over the cells", "cells_without_a_result": 0, "barrier_standard_error_eV": 0.27, "barrier_standard_error_is": "from the 0.27 eV by which such a contact's cells usually scatter", "chemical_potentials_against_the_elements_eV": {"Si": -0.36, "C": -0.36, "V": -0.65, "Co": -0.65}, "cells": [{"contact_face": "(001)", "contact_strains_percent": [3.8, 1.0], "area_angstrom2": 65.5, "formula": "C73Co33Si109V30", "electron_barrier_eV": 1.16, "hole_barrier_eV": 1.98, "interface_energy_J_per_m2": 2.66, "rough_electron_barrier_at_the_opposite_face_eV": 1.65, "k_mesh": [4, 4, 1], "largest_force_eV_per_angstrom": 0.264, "relaxation_settled": true, "thickest_mixed_layer_angstrom": 0.2, "contact_atoms": 93, "contact_atoms_over_3.6_angstrom_from_the_semiconductors": 68, "structure_from_the_learned_potential": {"lattice_angstrom": [[6.152, 0.0, 0.0], [0.0, 10.655, 0.0], [-1.738, 4.314, 41.701]], "species": ["Si", "Si", "Si", "V", "V", "V", "V", "V", "Si", "Si", "V", "Si", "Co", "Co", "Co", "Co", "C", "Co", "Si", "Si", "Si", "Si", "Si", "Si", "Si", "C", "C", "C", "C", "C", "C", "C", "C", "Si", "Si", "Si", "Si", "Si", "Si", "Si", "Si", "C", "C", "C", "C", "C", "C", "C", "C", "Si", "Si", "Si", "Si", "Si", "Si", "Si", "Si", "C", "C", "C", "C", "C", "C", "C", "C", "Si", "Si", "Si", "Si", "Si", "Si", "Si", "Si", "C", "C", "C", "C", "C", "C", "C", "C", "Si", "Si", "Si", "Si", "Si", "Si", "Si", "Si", "C", "C", "C", "C", "C", "C", "C", "C", "Si", "Si", "Si", "Si", "Si", "Si", "Si", "Si", "C", "C", "C", "C", "C", "C", "C", "C", "Si", "Si", "Si", "Si", "Si", "Si", "Si", "Si", "C", "C", "C", "C", "C", "C", "C", "C", "Si", "Si", "Si", "Si", "Si", "Si", "Si", "Si", "C", "C", "C", "C", "C", "C", "C", "C", "Si", "Si", "Si", "Si", "Si", "Si", "Si", "Si", "C", "C", "C", "C", "C", "C", "C", "C", "Si", "Si", "Si", "Si", "Si", "Si", "Si", "Si", "Co", "Co", "Co", "Co", "Si", "Si", "V", "Si", "V", "V", "V", "V", "V", "Si", "Si", "Si", "Co", "Co", "Co", "Co", "Co", "Co", "Si", "Si", "Si", "V", "V", "V", "V", "V", "V", "Si", "Si", "Si", "Co", "Co", "Co", "Co", "Co", "Co", "Si", "Si", "Si", "V", "V", "V", "V", "V", "V", "Si", "Si", "Si", "Co", "Co", "Co", "Co", "Co", "Co", "Si", "Si", "Si", "V", "V", "V", "V", "V", "V", "Si", "Si", "Si", "Co", "Co", "Co", "Co", "Co", "Co"], "cartesian_positions_angstrom": [[2.083, 9.076, -15.852], [2.092, 5.565, -15.748], [2.088, 1.986, -15.791], [0.308, 0.111, -15.671], [0.278, 3.831, -15.626], [0.265, 7.357, -15.47], [3.486, 0.152, -14.701], [3.247, 7.436, -14.378], [5.322, 1.816, -14.296], [5.126, 5.553, -14.179], [3.145, 3.817, -14.174], [5.269, 9.046, -14.086], [1.353, 1.43, -13.693], [1.407, 9.572, -13.664], [1.305, 5.853, -13.591], [6.103, 3.657, -13.314], [4.447, 0.869, -12.818], [5.001, 7.235, -12.61], [1.283, 7.802, -12.346], [6.13, 0.145, -12.351], [3.204, 5.646, -12.319], [2.762, 0.191, -12.309], [4.422, 2.712, -12.186], [1.738, 2.92, -12.181], [6.077, 5.363, -11.955], [4.655, 7.936, -10.53], [-0.003, 0.016, -10.463], [1.534, 7.956, -10.436], [3.017, 10.653, -10.435], [3.095, 5.336, -10.41], [1.565, 2.705, -10.328], [4.584, 2.672, -10.321], [0.017, 5.308, -10.167], [4.603, 9.716, -9.914], [3.119, 7.126, -9.832], [1.507, 9.74, -9.817], [0.001, 1.783, -9.784], [6.135, 7.129, -9.741], [3.064, 1.757, -9.721], [1.582, 4.457, -9.688], [4.593, 4.439, -9.688], [4.607, 9.761, -7.96], [1.523, 9.76, -7.915], [3.081, 7.108, -7.91], [0.002, 1.773, -7.892], [0.001, 7.114, -7.855], [3.071, 1.762, -7.853], [1.562, 4.441, -7.824], [4.601, 4.434, -7.825], [3.075, 8.881, -7.284], [4.617, 0.867, -7.266], [6.137, 8.886, -7.262], [1.53, 0.872, -7.248], [1.548, 6.233, -7.237], [4.61, 6.228, -7.236], [0.005, 3.548, -7.229], [3.079, 3.537, -7.199], [3.076, 8.883, -5.372], [-0.005, 8.886, -5.36], [4.617, 0.881, -5.364], [3.078, 3.543, -5.323], [1.535, 0.883, -5.354], [0.003, 3.548, -5.342], [4.612, 6.217, -5.344], [1.542, 6.22, -5.344], [4.611, 9.766, -4.73], [1.537, 9.764, -4.731], [-0.001, 1.77, -4.726], [4.616, 4.439, -4.719], [3.077, 1.765, -4.724], [1.539, 4.441, -4.72], [-0.0, 7.108, -4.728], [3.077, 7.109, -4.726], [4.614, 9.767, -2.836], [1.538, 9.767, -2.836], [0.0, 1.776, -2.836], [4.614, 4.44, -2.836], [3.076, 1.776, -2.836], [1.538, 4.44, -2.836], [0.0, 7.103, -2.836], [3.076, 7.103, -2.836], [0.0, 0.0, -2.205], [3.076, 0.0, -2.205], [1.538, 2.664, -2.205], [0.0, 5.327, -2.205], [4.614, 2.664, -2.205], [3.076, 5.327, -2.205], [1.538, 7.991, -2.205], [4.614, 7.991, -2.205], [0.0, 0.0, -0.312], [3.076, 0.0, -0.312], [1.538, 2.664, -0.312], [0.0, 5.327, -0.312], [4.614, 2.664, -0.312], [3.076, 5.327, -0.312], [1.538, 7.991, -0.312], [4.614, 7.991, -0.312], [4.614, 9.767, 0.312], [1.538, 9.767, 0.312], [0.0, 1.776, 0.312], [4.614, 4.44, 0.312], [3.076, 1.776, 0.312], [1.538, 4.44, 0.312], [0.0, 7.103, 0.312], [3.076, 7.103, 0.312], [4.614, 9.767, 2.199], [1.538, 9.767, 2.199], [0.0, 1.776, 2.199], [4.614, 4.44, 2.199], [3.076, 1.776, 2.199], [1.538, 4.44, 2.199], [0.0, 7.103, 2.199], [3.076, 7.103, 2.199], [3.076, 8.879, 2.83], [0.0, 8.879, 2.83], [4.614, 0.888, 2.83], [3.076, 3.552, 2.83], [1.538, 0.888, 2.83], [0.0, 3.552, 2.83], [4.614, 6.215, 2.83], [1.538, 6.215, 2.83], [3.075, 8.88, 4.726], [-0.002, 8.879, 4.727], [4.617, 0.892, 4.735], [3.076, 3.551, 4.732], [1.54, 0.892, 4.725], [0.002, 3.558, 4.733], [4.612, 6.215, 4.723], [1.539, 6.214, 4.736], [4.611, 9.768, 5.34], [1.537, 9.772, 5.336], [0.008, 1.786, 5.35], [4.61, 4.443, 5.35], [3.075, 1.776, 5.355], [1.543, 4.437, 5.362], [-0.006, 7.1, 5.342], [3.081, 7.102, 5.345], [1.533, 9.773, 7.227], [4.605, 4.446, 7.241], [6.14, 7.096, 7.237], [3.085, 7.107, 7.244], [4.607, 9.767, 7.238], [0.017, 1.794, 7.248], [3.078, 1.768, 7.257], [1.55, 4.434, 7.269], [1.531, 7.987, 7.812], [6.138, 0.017, 7.834], [4.617, 2.673, 7.863], [6.147, 5.308, 7.868], [3.075, 10.65, 7.868], [4.617, 8.003, 7.873], [3.082, 5.336, 7.897], [1.56, 2.663, 7.916], [1.519, 7.993, 9.665], [4.612, 2.673, 9.723], [6.108, 0.027, 9.72], [6.142, 5.286, 9.757], [3.07, 10.634, 9.782], [3.102, 5.35, 9.805], [4.633, 8.017, 9.833], [1.561, 2.643, 9.9], [1.47, 9.772, 10.24], [6.149, 7.054, 10.327], [3.077, 7.162, 10.351], [6.085, 1.776, 10.419], [1.547, 4.465, 10.433], [3.16, 1.732, 10.454], [4.632, 9.802, 10.498], [4.615, 4.405, 10.521], [1.471, 8.009, 11.748], [2.749, 5.669, 11.998], [2.857, 10.307, 11.968], [2.475, 3.064, 12.179], [0.28, 2.757, 12.63], [0.54, 9.905, 12.632], [4.664, 8.085, 12.649], [0.462, 6.222, 12.66], [4.766, 0.943, 12.912], [4.75, 4.534, 13.062], [1.603, 1.043, 13.974], [1.6, 4.472, 14.004], [1.589, 8.082, 14.071], [3.409, 6.302, 14.158], [3.427, 9.862, 14.141], [3.436, 2.734, 14.231], [5.685, 9.838, 14.626], [5.668, 6.333, 14.671], [5.664, 2.748, 14.715], [3.944, 4.538, 15.486], [3.947, 8.085, 15.387], [3.967, 0.947, 15.447], [0.04, 4.547, 15.928], [0.034, 8.093, 15.956], [0.06, 0.954, 15.912], [1.858, 2.754, 16.211], [1.87, 6.293, 16.19], [1.882, 9.879, 16.174], [4.924, 2.749, 17.247], [4.921, 6.311, 17.258], [4.93, 9.861, 17.252], [3.132, 4.532, 17.586], [3.134, 8.086, 17.521], [3.137, 0.974, 17.561], [0.872, 4.53, 18.005], [0.882, 8.084, 18.006], [0.877, 0.971, 17.996], [2.587, 2.746, 18.798], [2.587, 6.32, 18.791], [2.59, 9.849, 18.786], [0.326, 2.748, 19.219], [0.328, 6.314, 19.227], [0.329, 9.856, 19.23], [4.691, 4.534, 19.558], [4.675, 8.088, 19.532], [4.685, 0.97, 19.549], [1.617, 4.531, 20.548], [1.599, 8.086, 20.582], [1.606, 0.971, 20.567], [3.4, 2.742, 20.892], [3.4, 6.318, 20.887], [3.401, 9.856, 20.883], [5.659, 2.742, 21.308], [5.658, 6.322, 21.318], [5.661, 9.85, 21.322], [3.947, 4.528, 22.095], [3.952, 8.089, 22.118], [3.949, 0.968, 22.124], [0.058, 4.528, 22.511], [0.056, 8.091, 22.581], [0.057, 0.97, 22.548], [1.848, 2.734, 22.875], [1.843, 6.316, 22.863], [1.855, 9.866, 22.871], [4.933, 2.752, 23.889], [4.946, 6.29, 23.904], [4.951, 9.873, 23.942], [3.122, 4.526, 24.17], [3.116, 8.096, 24.191], [3.149, 0.962, 24.226], [0.894, 4.526, 24.592], [0.869, 8.09, 24.691], [0.885, 0.959, 24.65], [2.609, 2.741, 25.461], [2.608, 6.303, 25.44], [2.581, 9.859, 25.491]]}, "structure_relaxed_in_r2scan": {"lattice_angstrom": [[6.152, 0.0, 0.0], [0.0, 10.655, 0.0], [-1.701, 4.294, 41.783]], "species": ["Si", "Si", "Si", "V", "V", "V", "V", "V", "Si", "Si", "V", "Si", "Co", "Co", "Co", "Co", "C", "Co", "Si", "Si", "Si", "Si", "Si", "Si", "Si", "C", "C", "C", "C", "C", "C", "C", "C", "Si", "Si", "Si", "Si", "Si", "Si", "Si", "Si", "C", "C", "C", "C", "C", "C", "C", "C", "Si", "Si", "Si", "Si", "Si", "Si", "Si", "Si", "C", "C", "C", "C", "C", "C", "C", "C", "Si", "Si", "Si", "Si", "Si", "Si", "Si", "Si", "C", "C", "C", "C", "C", "C", "C", "C", "Si", "Si", "Si", "Si", "Si", "Si", "Si", "Si", "C", "C", "C", "C", "C", "C", "C", "C", "Si", "Si", "Si", "Si", "Si", "Si", "Si", "Si", "C", "C", "C", "C", "C", "C", "C", "C", "Si", "Si", "Si", "Si", "Si", "Si", "Si", "Si", "C", "C", "C", "C", "C", "C", "C", "C", "Si", "Si", "Si", "Si", "Si", "Si", "Si", "Si", "C", "C", "C", "C", "C", "C", "C", "C", "Si", "Si", "Si", "Si", "Si", "Si", "Si", "Si", "C", "C", "C", "C", "C", "C", "C", "C", "Si", "Si", "Si", "Si", "Si", "Si", "Si", "Si", "Co", "Co", "Co", "Co", "Si", "Si", "V", "Si", "V", "V", "V", "V", "V", "Si", "Si", "Si", "Co", "Co", "Co", "Co", "Co", "Co", "Si", "Si", "Si", "V", "V", "V", "V", "V", "V", "Si", "Si", "Si", "Co", "Co", "Co", "Co", "Co", "Co", "Si", "Si", "Si", "V", "V", "V", "V", "V", "V", "Si", "Si", "Si", "Co", "Co", "Co", "Co", "Co", "Co", "Si", "Si", "Si", "V", "V", "V", "V", "V", "V", "Si", "Si", "Si", "Co", "Co", "Co", "Co", "Co", "Co"], "cartesian_positions_angstrom": [[2.063, 9.051, -15.892], [2.068, 5.552, -15.74], [2.089, 1.937, -15.806], [0.272, 0.082, -15.662], [0.277, 3.758, -15.642], [0.236, 7.34, -15.467], [3.501, 0.084, -14.7], [3.256, 7.47, -14.32], [5.288, 1.809, -14.293], [5.124, 5.516, -14.199], [3.179, 3.788, -14.236], [5.247, 9.054, -14.111], [1.342, 1.413, -13.72], [1.426, 9.565, -13.686], [1.31, 5.868, -13.596], [6.077, 3.647, -13.318], [4.448, 0.864, -12.813], [5.026, 7.213, -12.647], [1.28, 7.808, -12.336], [6.141, 0.137, -12.365], [3.191, 5.619, -12.334], [2.746, 0.241, -12.313], [4.417, 2.72, -12.175], [1.657, 2.874, -12.177], [6.108, 5.341, -11.96], [4.664, 7.943, -10.51], [0.001, 0.025, -10.468], [1.539, 7.962, -10.436], [3.013, 10.664, -10.449], [3.103, 5.343, -10.412], [1.565, 2.708, -10.324], [4.573, 2.678, -10.318], [0.023, 5.317, -10.173], [4.605, 9.727, -9.924], [3.122, 7.131, -9.833], [1.509, 9.745, -9.818], [-0.004, 1.789, -9.782], [6.143, 7.132, -9.743], [3.06, 1.762, -9.715], [1.586, 4.461, -9.688], [4.6, 4.446, -9.689], [4.606, 9.766, -7.96], [1.525, 9.763, -7.913], [3.084, 7.109, -7.906], [0.0, 1.778, -7.888], [0.006, 7.116, -7.852], [3.069, 1.764, -7.846], [1.565, 4.445, -7.823], [4.603, 4.439, -7.826], [3.076, 8.882, -7.287], [4.614, 0.869, -7.266], [6.138, 8.887, -7.266], [1.529, 0.873, -7.249], [1.55, 6.234, -7.238], [4.614, 6.23, -7.237], [0.006, 3.552, -7.233], [3.081, 3.541, -7.201], [3.076, 8.882, -5.371], [-0.006, 8.885, -5.36], [4.616, 0.88, -5.361], [3.079, 3.543, -5.323], [1.534, 0.882, -5.352], [0.003, 3.547, -5.342], [4.613, 6.217, -5.343], [1.543, 6.219, -5.342], [4.612, 9.766, -4.731], [1.536, 9.764, -4.733], [-0.001, 1.77, -4.727], [4.616, 4.44, -4.721], [3.076, 1.766, -4.726], [1.54, 4.441, -4.721], [0.0, 7.108, -4.73], [3.077, 7.109, -4.727], [4.614, 9.767, -2.836], [1.538, 9.767, -2.836], [0.0, 1.776, -2.836], [4.614, 4.44, -2.836], [3.076, 1.776, -2.836], [1.538, 4.44, -2.836], [0.0, 7.103, -2.836], [3.076, 7.103, -2.836], [0.0, 0.0, -2.205], [3.076, 0.0, -2.205], [1.538, 2.664, -2.205], [0.0, 5.327, -2.205], [4.614, 2.664, -2.205], [3.076, 5.327, -2.205], [1.538, 7.991, -2.205], [4.614, 7.991, -2.205], [0.0, 0.0, -0.312], [3.076, 0.0, -0.312], [1.538, 2.664, -0.312], [0.0, 5.327, -0.312], [4.614, 2.664, -0.312], [3.076, 5.327, -0.312], [1.538, 7.991, -0.312], [4.614, 7.991, -0.312], [4.614, 9.767, 0.312], [1.538, 9.767, 0.312], [0.0, 1.776, 0.312], [4.614, 4.44, 0.312], [3.076, 1.776, 0.312], [1.538, 4.44, 0.312], [0.0, 7.103, 0.312], [3.076, 7.103, 0.312], [4.614, 9.767, 2.199], [1.538, 9.767, 2.199], [0.0, 1.776, 2.199], [4.614, 4.44, 2.199], [3.076, 1.776, 2.199], [1.538, 4.44, 2.199], [0.0, 7.103, 2.199], [3.076, 7.103, 2.199], [3.076, 8.879, 2.83], [0.0, 8.879, 2.83], [4.614, 0.888, 2.83], [3.076, 3.552, 2.83], [1.538, 0.888, 2.83], [0.0, 3.552, 2.83], [4.614, 6.215, 2.83], [1.538, 6.215, 2.83], [3.069, 8.888, 4.729], [-0.008, 8.89, 4.729], [4.606, 0.896, 4.727], [3.07, 3.56, 4.725], [1.53, 0.9, 4.72], [-0.006, 3.566, 4.726], [4.607, 6.225, 4.722], [1.533, 6.229, 4.731], [4.603, 9.779, 5.35], [1.53, 9.786, 5.344], [-0.008, 1.792, 5.343], [4.604, 4.454, 5.35], [3.066, 1.786, 5.349], [1.536, 4.454, 5.351], [-0.013, 7.116, 5.347], [3.075, 7.114, 5.351], [1.522, 9.799, 7.235], [4.597, 4.47, 7.235], [6.133, 7.125, 7.241], [3.073, 7.128, 7.252], [4.594, 9.79, 7.254], [-0.018, 1.807, 7.225], [3.06, 1.794, 7.24], [1.537, 4.47, 7.238], [1.523, 8.018, 7.83], [6.126, 0.043, 7.856], [4.594, 2.701, 7.868], [6.141, 5.339, 7.873], [3.059, 10.684, 7.882], [4.606, 8.025, 7.884], [3.072, 5.353, 7.9], [1.521, 2.697, 7.858], [1.515, 8.037, 9.682], [4.583, 2.718, 9.731], [6.105, 0.071, 9.761], [6.146, 5.34, 9.753], [3.051, 10.705, 9.791], [3.105, 5.372, 9.805], [4.618, 8.054, 9.85], [1.51, 2.715, 9.749], [1.477, 9.816, 10.281], [6.149, 7.103, 10.336], [3.062, 7.168, 10.362], [6.095, 1.859, 10.368], [1.542, 4.483, 10.417], [3.07, 1.844, 10.424], [4.609, 9.843, 10.513], [4.638, 4.451, 10.57], [1.497, 8.057, 11.778], [2.706, 5.635, 12.026], [2.918, 10.458, 11.978], [2.616, 2.492, 12.503], [0.338, 2.645, 12.599], [0.501, 9.887, 12.673], [4.695, 8.035, 12.678], [0.459, 6.165, 12.612], [4.748, 0.89, 13.029], [4.833, 4.453, 13.091], [1.67, 1.004, 14.016], [1.687, 4.358, 13.886], [1.56, 7.978, 14.064], [3.45, 6.229, 14.144], [3.425, 9.761, 14.168], [3.537, 2.7, 14.441], [5.697, 9.742, 14.688], [5.725, 6.284, 14.672], [5.759, 2.654, 14.745], [3.998, 4.536, 15.543], [3.961, 7.998, 15.408], [4.008, 0.836, 15.51], [0.119, 4.486, 15.905], [0.063, 8.012, 16.001], [0.104, 0.859, 15.962], [1.874, 2.666, 16.31], [1.926, 6.237, 16.228], [1.921, 9.77, 16.24], [4.968, 2.697, 17.258], [4.966, 6.221, 17.28], [4.964, 9.784, 17.294], [3.167, 4.469, 17.637], [3.182, 8.009, 17.575], [3.182, 0.898, 17.627], [0.904, 4.474, 18.025], [0.918, 8.019, 18.046], [0.913, 0.904, 18.046], [2.613, 2.683, 18.847], [2.618, 6.256, 18.844], [2.621, 9.775, 18.844], [0.347, 2.692, 19.256], [0.352, 6.251, 19.27], [0.356, 9.788, 19.281], [4.721, 4.479, 19.617], [4.704, 8.028, 19.606], [4.719, 0.906, 19.62], [1.649, 4.474, 20.577], [1.628, 8.022, 20.623], [1.634, 0.914, 20.608], [3.425, 2.687, 20.947], [3.423, 6.261, 20.952], [3.421, 9.798, 20.952], [5.69, 2.688, 21.359], [5.686, 6.267, 21.367], [5.689, 9.796, 21.381], [3.986, 4.471, 22.156], [3.98, 8.034, 22.192], [3.978, 0.918, 22.19], [0.104, 4.476, 22.562], [0.092, 8.036, 22.64], [0.088, 0.918, 22.61], [1.887, 2.67, 22.945], [1.872, 6.275, 22.94], [1.878, 9.815, 22.95], [4.95, 2.714, 23.92], [4.968, 6.238, 23.937], [4.978, 9.808, 23.999], [3.144, 4.487, 24.231], [3.138, 8.046, 24.269], [3.178, 0.901, 24.292], [0.909, 4.483, 24.665], [0.885, 8.053, 24.78], [0.9, 0.908, 24.732], [2.639, 2.695, 25.504], [2.633, 6.255, 25.512], [2.6, 9.812, 25.559]]}}], "notes_on_the_results": {"notes": ["the chemical potentials given are in the middle of the range that the two crystals allow; the search could add or remove atoms at those, as if from a reservoir, and the interface energy includes what that gained; had the two crystals been their only source, with pure elements left over, the same cells would give about 3.0 J/m², or less if those elements reacted in turn"]}, "run_times": ["structure search with the learned potential PET-MAD (245 atoms): 1,180 s on 16 vCPUs (AMD EPYC).", "r²SCAN relaxation in our DFT code (245 atoms): 589 s on 16 vCPUs (AMD EPYC).", "r²SCAN single point in our DFT code (245 atoms): 2,208 s on 16 vCPUs (AMD EPYC)."]}